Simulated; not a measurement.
{"material": "amorphous SiO₂/largely crystalline HfO₂ with an oxide layer of 75% Lu and 25% La", "family": "dipole layers between amorphous silica and largely crystalline hafnia", "design": {"dopant": "La", "codopant": "Lu", "share": 75}, "added_cations_1e14_per_cm2": {"La": 1.81, "Lu": 5.44}, "method": "Learned potentials made this structure. NEP89 quenched the two films, and PET-MAD relaxed them, and then, with every mass set to 25 u, melted the middle of the stack at 5000 K, held it at 3200 K for 4.5 ps, cooled it to 1400 K in 9 ps and then to 100 K, and relaxed it. r²SCAN at 500 eV (PAW, Γ point, dipole correction) then relaxed it for up to 12 steps, towards 0.12 eV/Å. Atoms tagged 0 stayed where the potentials put them, and those tagged 2 moved as one body. The undoped stacks' and crystalline oxides' values were calculated beforehand in the DFT code, with the same PAW files. A threshold shift is the vacuum step of a blank, which is the same stack with a layer of HfO₂, less this stack's.", "check_against_measurements": "This method missed its check: for six elements, differences between mean shifts were 0.32 V off, where 0.25 was allowed and predicting no change gives 0.44. That supports a large change's direction, and not its size. The other quantities are unchecked. No measured shift was compared for Lu.", "limits": "There is no silicon channel, gate metal or fixed charge, and the layer was put at the interface by hand. The potentials have no explicit long-range electrostatics. PET-MAD's energies favour large dipoles more than r²SCAN's do, so it probably exaggerates differences between layers. The slab's free faces can set its gap. The melt's height is fixed by an assumed volume for each oxide, which the added thickness mostly repeats.", "note": "This is one small glass. Its step scatters from glass to glass by 0.6 to 1.2 V, depending on the layer, so only the mean of many is a prediction. A state's shares are as the DFT code divides it among the atoms, and another division would give other shares.", "zero_of_the_shifts": "The blank only adds HfO₂ to HfO₂, which should shift nothing, yet its vacuum step lies 0.26 ± 0.05 V from that of the stack with no layer, for an unknown cause. So the zero of these shifts is unsure by about that much, and those from the blank were mostly more negative than the measured ones.", "threshold_shift_of_all_cells_V": {"mean": -0.294, "standard_error": 0.073, "cells": 128, "mean_from_the_stack_with_no_layer": -0.029}, "r2SCAN": {"vacuum_step_hafnia_less_silica_eV": -1.372, "slab_gap_eV": 3.826, "highest_filled_state_shares": {"O": 0.93, "Si": 0.0, "Hf": 0.03, "Lu": 0.04, "La": 0.0}, "lowest_empty_state_shares": {"O": 0.47, "Si": 0.03, "Hf": 0.3, "Lu": 0.03, "La": 0.16}, "threshold_shift_V": 0.082, "largest_force_left_eV_per_angstrom": 0.638, "dopants": {"La": {"effective_coordination_number": 4.36, "oxygen_bond_angstrom": 2.389, "share_of_its_oxygens_on_Si": 0.3, "share_of_its_oxygens_on_Hf": 0.7}, "Lu": {"effective_coordination_number": 5.4, "oxygen_bond_angstrom": 2.221, "share_of_its_oxygens_on_Si": 0.43, "share_of_its_oxygens_on_Hf": 0.57}}, "Si_O_Si_bridges": 41, "oxygens_on_one_Si": 13, "O_O_bonds": 0}, "structure_from_the_learned_potentials": {"cell_angstrom": [10.5, 10.5, 29.0], "elements": "O O O Si O Si Si Si Si O O O Si O O Si O O Si O Si O O Si O Si O Si O Si O O O O O Si O O Si O Si O O O O O O Si O O O O O O O Si O Si Si Si Si O Si O O O O O Si O O O O Hf O Hf Hf O O O O O O O O O Hf Hf O O O Hf O Hf O O O O Hf O Hf O O O Hf O Hf Hf O O O O Hf Hf Hf O Hf Hf O Hf O O O Hf Hf Hf O O O Hf O Hf O O O O O O O O Hf O O O O Lu O O O Lu Lu O O Lu O O Lu O La La O Lu O O", "tags": "10100111100101111100001100001000111111010101001000010001111010110101010022122122122221112121112222212211211121221221111211112212122111212111122211111111111111111111", "positions_angstrom": [[3.244, 5.606, 9.697], [8.64, 5.703, 7.448], [2.268, 9.788, 8.971], [5.654, 4.928, 6.638], [6.681, 10.021, 8.748], [5.916, 0.909, 8.986], [1.238, 4.433, 12.018], [1.863, 8.986, 11.815], [1.864, 4.97, 9.18], [6.353, 4.644, 8.085], [8.553, 8.902, 7.33], [0.537, 5.694, 12.801], [1.719, 0.686, 8.429], [9.358, 1.413, 11.522], [6.286, 4.757, 11.717], [10.251, 0.441, 10.564], [4.494, 0.615, 9.721], [8.392, 6.349, 11.713], [2.967, 1.622, 5.86], [2.766, 3.223, 5.549], [8.082, 9.222, 8.827], [2.188, 3.916, 7.918], [7.816, 7.967, 9.787], [4.336, 3.866, 16.179], [8.873, 7.211, 5.301], [7.969, 4.474, 8.295], [9.904, 9.843, 5.289], [2.728, 4.519, 6.502], [2.798, 4.722, 12.374], [0.227, 0.651, 5.83], [0.451, 7.987, 6.67], [4.494, 1.259, 5.366], [8.701, 3.861, 12.324], [9.208, 10.172, 9.573], [8.28, 4.471, 9.843], [2.84, 8.313, 9.26], [0.931, 1.27, 9.755], [4.323, 6.612, 13.451], [8.563, 2.838, 5.907], [3.115, 4.743, 15.44], [8.208, 5.837, 5.877], [6.738, 1.726, 10.182], [2.876, 1.287, 7.454], [6.605, 1.99, 12.96], [8.455, 3.114, 7.521], [5.592, 3.574, 5.773], [6.013, 7.433, 11.737], [9.53, 8.482, 6.116], [0.432, 0.506, 7.446], [6.58, 5.996, 5.83], [1.726, 0.815, 5.168], [2.003, 7.871, 10.604], [4.114, 5.325, 6.764], [0.811, 6.047, 8.457], [7.326, 1.817, 5.492], [7.52, 7.754, 11.391], [5.84, 10.22, 11.659], [6.553, 1.167, 11.68], [4.477, 9.874, 10.796], [1.43, 6.865, 7.205], [9.593, 2.559, 12.722], [1.761, 5.754, 6.054], [7.852, 4.814, 11.369], [1.02, 4.327, 10.405], [8.563, 4.352, 5.221], [0.506, 9.841, 11.526], [5.712, 1.647, 7.605], [4.357, 8.517, 9.875], [5.797, 2.002, 6.034], [8.268, 8.78, 12.391], [2.737, 7.598, 7.835], [9.898, 2.016, 5.526], [8.16, 2.956, 22.019], [9.634, 9.955, 23.403], [2.973, 9.151, 15.637], [9.636, 2.955, 23.404], [1.797, 8.205, 22.3], [9.112, 8.478, 16.845], [0.43, 4.703, 23.771], [2.91, 6.455, 22.016], [8.422, 4.566, 16.449], [5.631, 6.457, 21.822], [8.489, 1.207, 23.832], [3.238, 4.705, 23.83], [8.158, 6.458, 22.02], [10.086, 9.346, 14.626], [0.668, 6.404, 19.68], [2.766, 1.512, 18.053], [0.429, 8.206, 23.774], [6.84, 8.312, 20.224], [5.63, 9.956, 21.822], [5.465, 9.759, 19.602], [1.731, 4.671, 20.234], [9.277, 6.381, 16.396], [0.383, 2.955, 21.816], [5.678, 1.205, 23.779], [2.912, 2.956, 22.015], [8.489, 8.208, 23.832], [4.384, 2.954, 23.406], [6.796, 2.792, 17.966], [7.047, 1.207, 22.307], [3.236, 1.206, 23.829], [8.529, 0.744, 16.401], [9.157, 10.305, 19.25], [7.049, 4.706, 22.306], [6.607, 1.135, 20.068], [8.212, 4.465, 18.502], [0.572, 9.799, 19.616], [0.381, 9.954, 21.817], [6.63, 4.605, 19.96], [0.381, 6.456, 21.817], [8.49, 4.708, 23.831], [1.085, 8.953, 15.955], [7.045, 8.207, 22.309], [1.799, 4.704, 22.3], [9.904, 7.971, 19.528], [8.163, 8.358, 18.714], [8.086, 9.511, 15.333], [7.881, 6.484, 18.065], [4.381, 9.955, 23.407], [10.478, 5.592, 17.851], [2.346, 6.513, 18.504], [9.252, 2.617, 18.756], [5.621, 2.87, 19.627], [1.798, 1.206, 22.3], [9.634, 6.456, 23.403], [1.282, 10.144, 17.709], [5.678, 4.705, 23.776], [0.881, 6.913, 15.744], [4.382, 6.454, 23.406], [5.633, 2.955, 21.822], [8.029, 1.109, 18.237], [6.371, 0.229, 15.246], [9.612, 4.793, 19.99], [3.236, 8.205, 23.828], [4.376, 4.656, 17.649], [0.429, 1.206, 23.771], [3.752, 2.528, 19.432], [1.381, 1.202, 20.015], [1.415, 3.068, 17.959], [0.418, 3.167, 19.731], [2.909, 9.956, 22.016], [8.158, 9.956, 22.019], [5.677, 8.205, 23.781], [4.287, 0.192, 18.243], [4.96, 9.452, 16.401], [6.819, 9.858, 18.055], [8.666, 6.823, 14.562], [1.621, 8.178, 13.173], [2.392, 6.199, 13.985], [9.94, 7.603, 13.108], [1.749, 8.258, 20.249], [3.729, 2.368, 16.505], [7.207, 2.228, 15.067], [9.074, 2.043, 14.12], [5.691, 3.905, 15.3], [1.927, 5.017, 17.178], [3.213, 9.908, 11.798], [6.335, 6.195, 14.226], [4.438, 6.259, 19.443], [6.524, 8.159, 15.584], [4.489, 5.863, 11.392], [4.781, 8.21, 18.524], [0.65, 3.036, 12.639]]}, "structure_after_r2SCAN": {"cell_angstrom": [10.5, 10.5, 29.0], "elements": "O O O Si O Si Si Si Si O O O Si O O Si O O Si O Si O O Si O Si O Si O Si O O O O O Si O O Si O Si O O O O O O Si O O O O O O O Si O Si Si Si Si O Si O O O O O Si O O O O Hf O Hf Hf O O O O O O O O O Hf Hf O O O Hf O Hf O O O O Hf O Hf O O O Hf O Hf Hf O O O O Hf Hf Hf O Hf Hf O Hf O O O Hf Hf Hf O O O Hf O Hf O O O O O O O O Hf O O O O Lu O O O Lu Lu O O Lu O O Lu O La La O Lu O O", "tags": "10100111100101111100001100001000111111010101001000010001111010110101010022122122122221112121112222212211211121221221111211112212122111212111122211111111111111111111", "positions_angstrom": [[3.256, 5.542, 9.698], [8.64, 5.703, 7.448], [2.272, 9.799, 8.948], [5.654, 4.928, 6.638], [6.681, 10.021, 8.748], [5.915, 0.91, 8.991], [1.385, 4.162, 12.002], [1.887, 8.849, 11.769], [1.862, 4.953, 9.183], [6.353, 4.644, 8.085], [8.553, 8.902, 7.33], [0.707, 5.354, 12.879], [1.719, 0.686, 8.429], [9.306, 1.252, 11.539], [6.403, 4.512, 11.76], [10.284, 0.363, 10.554], [4.51, 0.643, 9.776], [8.433, 6.212, 11.555], [2.967, 1.622, 5.86], [2.766, 3.223, 5.549], [8.082, 9.222, 8.827], [2.188, 3.916, 7.918], [7.916, 8.033, 9.89], [4.33, 3.116, 16.189], [8.873, 7.211, 5.301], [7.969, 4.474, 8.295], [9.904, 9.843, 5.289], [2.728, 4.519, 6.502], [2.942, 4.4, 12.36], [0.227, 0.651, 5.83], [0.451, 7.987, 6.67], [4.494, 1.259, 5.366], [8.825, 3.73, 12.33], [9.238, 10.164, 9.534], [8.319, 4.321, 9.823], [2.875, 8.341, 9.218], [0.934, 1.247, 9.771], [4.554, 6.178, 13.459], [8.563, 2.838, 5.907], [3.374, 4.355, 15.541], [8.208, 5.837, 5.877], [6.789, 1.702, 10.168], [2.876, 1.287, 7.454], [6.833, 1.702, 12.981], [8.455, 3.114, 7.521], [5.592, 3.574, 5.773], [5.93, 7.217, 11.399], [9.53, 8.482, 6.116], [0.432, 0.506, 7.446], [6.58, 5.996, 5.83], [1.726, 0.815, 5.168], [2.011, 7.83, 10.492], [4.114, 5.325, 6.764], [0.811, 6.047, 8.457], [7.326, 1.817, 5.492], [7.453, 7.587, 11.404], [5.961, 10.096, 11.556], [6.755, 1.005, 11.621], [4.524, 9.832, 10.773], [1.43, 6.865, 7.205], [9.66, 2.38, 12.739], [1.761, 5.754, 6.054], [7.951, 4.643, 11.354], [1.055, 4.25, 10.404], [8.563, 4.352, 5.221], [0.554, 9.77, 11.513], [5.712, 1.647, 7.605], [4.394, 8.568, 9.753], [5.797, 2.002, 6.034], [8.055, 8.422, 12.69], [2.737, 7.598, 7.835], [9.898, 2.016, 5.526], [8.015, 2.018, 21.736], [9.488, 9.017, 23.121], [2.826, 7.89, 15.468], [9.49, 2.017, 23.121], [1.651, 7.267, 22.018], [9.128, 7.643, 16.645], [0.284, 3.765, 23.488], [2.764, 5.517, 21.733], [8.084, 3.851, 16.061], [5.485, 5.519, 21.539], [8.343, 0.268, 23.549], [3.092, 3.767, 23.547], [8.013, 5.52, 21.737], [10.09, 8.642, 14.52], [0.474, 5.414, 19.381], [2.631, 0.639, 17.86], [0.284, 7.268, 23.491], [6.691, 7.446, 19.934], [5.484, 9.018, 21.54], [5.348, 8.918, 19.3], [1.58, 3.731, 19.98], [9.126, 5.629, 16.117], [0.238, 2.017, 21.533], [5.532, 0.267, 23.496], [2.766, 2.018, 21.732], [8.344, 7.27, 23.55], [4.238, 2.016, 23.123], [6.758, 1.856, 17.592], [6.902, 0.269, 22.025], [3.091, 0.268, 23.546], [8.438, -0.118, 16.118], [9.09, 9.408, 18.996], [6.903, 3.768, 22.023], [6.49, 0.261, 19.748], [8.116, 3.62, 18.197], [0.471, 8.854, 19.399], [0.235, 9.016, 21.534], [6.632, 3.654, 19.735], [0.236, 5.518, 21.534], [8.345, 3.77, 23.548], [0.887, 8.106, 15.887], [6.9, 7.269, 22.026], [1.653, 3.766, 22.018], [9.794, 7.055, 19.294], [8.054, 7.496, 18.463], [7.894, 8.625, 14.93], [7.788, 5.64, 17.844], [4.235, 9.017, 23.124], [10.167, 4.54, 17.54], [2.1, 5.378, 18.105], [9.127, 1.756, 18.44], [5.516, 2.043, 19.229], [1.652, 0.268, 22.017], [9.489, 5.518, 23.12], [1.236, 9.304, 17.528], [5.533, 3.767, 23.493], [0.689, 6.074, 15.596], [4.236, 5.516, 23.123], [5.488, 2.017, 21.539], [7.947, 0.19, 17.971], [6.281, -0.66, 14.956], [9.488, 3.892, 19.746], [3.091, 7.267, 23.545], [4.697, 3.571, 17.759], [0.284, 0.268, 23.488], [3.659, 1.497, 19.265], [1.272, 0.274, 19.777], [1.24, 2.136, 17.732], [0.251, 2.225, 19.483], [2.763, 9.018, 21.734], [8.012, 9.018, 21.737], [5.532, 7.267, 23.498], [4.205, -0.657, 17.829], [4.864, 8.54, 16.116], [6.712, 8.971, 17.784], [8.569, 6.213, 14.307], [1.658, 7.867, 13.007], [2.6, 5.987, 14.079], [9.994, 7.107, 12.968], [1.666, 7.259, 19.941], [3.43, 1.751, 16.332], [7.334, 1.561, 15.096], [9.249, 1.877, 14.174], [5.607, 2.98, 15.226], [1.549, 3.987, 16.714], [3.274, 9.754, 11.806], [6.31, 5.129, 14.341], [4.16, 5.437, 19.227], [6.5, 7.252, 15.554], [4.566, 5.59, 11.355], [4.594, 7.355, 18.281], [0.734, 2.757, 12.551]]}, "run_times": ["melt and quench of 2 cells with the learned potential PET-MAD, 64 runs (164 atoms): 2,063 to 4,478 s each on 4 vCPUs (AMD EPYC, Intel Xeon).", "r²SCAN relaxation, 128 runs (164 atoms): 134 to 1,118 s each on 16 vCPUs (AMD EPYC, Intel Xeon).", "HSE06 single point, 4 runs (164 atoms): 460 to 933 s each on 16 vCPUs (AMD EPYC, Intel Xeon)."]}